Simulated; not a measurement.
{"material": "Cu on AlSb(001)", "family": "semiconductors under one contact", "design": {"semiconductor": "AlSb", "face": "(001)", "contact": "Cu"}, "name": "Cu on AlSb(001)", "semiconductor": "AlSb", "semiconductor_face": "(001)", "contact": "Cu", "contact_structure": "fcc", "contact_space_group": "Fm-3m", "spin": "none, so any magnetic order is left out", "terminating_element": null, "segregated_element": null, "method": "Periodic cells of alternating semiconductor and contact, each with two interfaces and its own orientation of the contact, which takes the strain. The learned potential PET-MAD chose each cell's endings and arrangement. Our DFT code then relaxed all but the semiconductor's middle in r²SCAN (PAW, 480 eV). A barrier joins r²SCAN's Fermi level to the bulk's HSE06 band edges through the electrostatic potential in that middle, with spin–orbit coupling in the valence edge. It and the interface energy are means of the cell's two interfaces. The interface energy is against the bulk semiconductor and the strained contact, whose strain energy is the learned potential's, at the chemical potentials given, which are in the middle of any range that is left free, and against the pure element for any added atoms. That with no reservoir has each cell at the potentials that favour it least, of those that the two crystals allow. A relaxation has settled once its forces are under 0.12 eV/Å and the next step promises under 0.03 eV, or once they are under 0.35 eV/Å and two steps have gained under 0.03 eV.", "check_against_measurements": {"summary": "The calculated electron barriers were compared with 84 published values, for cleanly laid metals and a few silicides on 16 semiconductors, and their difference between two semiconductors under one contact was 0.42 eV off (root mean square), or 0.38 eV without two partly finished cases. Diamond, SiC, GaN and ZnO were then set aside, as their barriers had been 0.6 to 1.2 eV off in separate checks of changing the contact, and on the other eleven it was 0.30 eV off, against 0.58 eV for predicting none, with barriers that were 0.16 eV too low on average, and nearly 0.4 eV on ZnS, ZnTe and CdTe. The difference between two contacts on one III–V crystal was worse than predicting none, and so was that between two nitrides or other such compounds on Si or Ge. On Ge, counting a later comparison, six of the seven contacts that were calculated under 0.35 eV measure 0.49 to 0.60. The ordered alloys, InAs, GaSb, AlSb, AlP, BP, BAs, BeTe, CdSe, the polar faces of CdS, compound contacts on any of these but Si and Ge, hole barriers, interface energies and the effect of changing the face are unchecked.", "properties": {"electron barrier": {"bar": "missed, with an error in a change of 0.42 eV, against a bar of 0.40 and 1.50 for predicting no change, once two partly finished cases are counted", "least_change_taken_as_resolved": "0.45 eV"}}, "failed": {"a barrier's change between two contacts on one III–V crystal": "an error in a change of 0.22 eV, against a bar of 0.40 and 0.17 for predicting no change", "a barrier's change between two nitrides or other such compounds on Si or Ge": "an error in a change of 0.36 eV, against a bar of 0.40 and 0.26 for predicting no change"}}, "notes": ["every interface is clean and at 0 K; the search lets the outer 3 to 4 Å of each crystal mix, which for a reactive metal can take up most or all of the contact, as that may be only 11 Å thick", "the search is short and can miss the lowest arrangement, and the barriers have no image lowering or band bending", "the k-mesh is shifted to leave out the zone's centre, so states at a band's very edge aren't sampled; a negative barrier means that the Fermi level lies in the band, and its size is rough", "VASP supplied the band edges' small steps from the k-mesh to the true extrema, and the spin–orbit shift"], "caution": "Some of these results are doubtful; see the notes after them.", "electron_barrier_eV": 0.92, "hole_barrier_eV": 0.65, "hse06_band_gap_eV": 1.57, "interface_energy_J_per_m2": 0.83, "interface_energy_with_no_reservoir_J_per_m2": 0.95, "values_are": "means over the cells", "cells_without_a_result": 0, "barrier_standard_error_eV": 0.07, "barrier_standard_error_is": "from the 0.14 eV by which such a contact's cells usually scatter", "chemical_potentials_against_the_elements_eV": {"Al": -0.27, "Sb": -0.27, "Cu": 0.0}, "cells": [{"contact_face": "(311)", "contact_strains_percent": [4.2, -1.3], "area_angstrom2": 76.4, "formula": "Al37Cu83Sb32", "electron_barrier_eV": 0.93, "hole_barrier_eV": 0.64, "interface_energy_J_per_m2": 0.83, "rough_electron_barriers_at_the_semiconductors_upper_and_lower_faces_from_the_field_in_its_middle_eV": [0.84, 1.01], "k_mesh": [4, 4, 1], "largest_force_eV_per_angstrom": 0.016, "relaxation_settled": true, "thickest_mixed_layer_angstrom": 2.2, "contact_atoms": 83, "contact_atoms_over_3.6_angstrom_from_the_semiconductors": 39, "structure_from_the_learned_potential": {"lattice_angstrom": [[-8.74, 0.0, 0.0], [-4.37, -8.74, 0.0], [1.774, -3.252, 38.339]], "species": ["Cu", "Cu", "Cu", "Cu", "Cu", "Cu", "Cu", "Cu", "Cu", "Cu", "Cu", "Cu", "Cu", "Cu", "Cu", "Cu", "Cu", "Cu", "Cu", "Cu", "Al", "Cu", "Cu", "Cu", "Cu", "Al", "Cu", "Cu", "Al", "Cu", "Al", "Sb", "Sb", "Sb", "Sb", "Al", "Al", "Al", "Al", "Sb", "Sb", "Sb", "Sb", "Al", "Al", "Al", "Al", "Sb", "Sb", "Sb", "Sb", "Al", "Al", "Al", "Al", "Sb", "Sb", "Sb", "Sb", "Al", "Al", "Al", "Al", "Sb", "Sb", "Sb", "Sb", "Al", "Al", "Al", "Al", "Sb", "Sb", "Sb", "Sb", "Al", "Al", "Al", "Al", "Sb", "Sb", "Sb", "Sb", "Al", "Al", "Al", "Al", "Sb", "Sb", "Sb", "Sb", "Al", "Al", "Cu", "Al", "Al", "Cu", "Cu", "Cu", "Cu", "Cu", "Cu", "Cu", "Cu", "Cu", "Cu", "Cu", "Al", "Cu", "Cu", "Cu", "Cu", "Cu", "Cu", "Cu", "Cu", "Cu", "Cu", "Cu", "Cu", "Cu", "Cu", "Cu", "Cu", "Cu", "Cu", "Cu", "Cu", "Cu", "Cu", "Cu", "Cu", "Cu", "Cu", "Cu", "Cu", "Cu", "Cu", "Cu", "Cu", "Cu", "Cu", "Cu", "Cu", "Cu", "Cu", "Cu", "Cu", "Cu", "Cu", "Cu", "Cu"], "cartesian_positions_angstrom": [[-8.634, -2.125, -15.592], [-8.609, -7.126, -15.564], [-4.249, -5.88, -15.56], [-4.257, -8.378, -15.544], [-8.618, -4.616, -15.547], [-4.24, -0.89, -15.528], [-4.242, -3.384, -15.522], [-10.574, -5.869, -14.504], [-6.225, -4.627, -14.506], [-10.598, -8.373, -14.5], [-6.244, -2.134, -14.482], [-1.85, -3.347, -14.44], [-6.206, -7.123, -14.433], [-1.846, -0.899, -14.401], [-3.787, -7.151, -13.42], [-8.236, -0.911, -13.425], [-8.251, -3.362, -13.424], [-8.167, -5.846, -13.408], [-3.779, -4.64, -13.394], [-8.17, -8.362, -13.383], [-3.796, -2.134, -13.295], [-10.167, -4.652, -12.39], [-5.801, -3.389, -12.399], [-5.796, -0.879, -12.386], [-5.655, -5.833, -12.356], [-10.096, -7.126, -12.36], [-5.722, -8.343, -12.319], [-1.402, -2.14, -12.044], [-7.664, -2.144, -11.306], [-3.298, -6.06, -11.281], [-7.522, -6.912, -11.261], [-6.561, -4.487, -10.099], [-11.05, -8.541, -10.075], [-2.16, -4.001, -10.053], [-2.259, -0.433, -10.018], [-4.368, -4.34, -8.549], [-4.484, -0.049, -8.528], [-8.778, -4.375, -8.487], [-4.493, -8.716, -8.47], [-4.369, -6.514, -6.97], [-8.734, -6.588, -6.981], [-8.713, -2.181, -6.948], [-4.397, -2.199, -6.945], [-6.555, -2.185, -5.408], [-2.185, -2.185, -5.408], [-6.555, -6.555, -5.408], [-10.925, -6.555, -5.408], [-10.925, -8.74, -3.863], [-6.555, -8.74, -3.863], [-6.555, -4.37, -3.863], [-2.185, -4.37, -3.863], [-4.37, -4.37, -2.318], [-8.74, -4.37, -2.318], [0.0, 0.0, -2.318], [-4.37, 0.0, -2.318], [-4.37, -2.185, -0.772], [-8.74, -2.185, -0.772], [-4.37, -6.555, -0.772], [-8.74, -6.555, -0.772], [-10.925, -6.555, 0.772], [-6.555, -6.555, 0.772], [-6.555, -2.185, 0.772], [-2.185, -2.185, 0.772], [-2.185, -4.37, 2.318], [-6.555, -4.37, 2.318], [-10.925, -8.74, 2.318], [-6.555, -8.74, 2.318], [-4.37, 0.0, 3.863], [0.0, 0.0, 3.863], [-4.37, -4.37, 3.863], [-8.74, -4.37, 3.863], [-8.74, -6.555, 5.408], [-4.37, -6.555, 5.408], [-4.37, -2.185, 5.408], [-8.74, -2.185, 5.408], [-2.185, -2.182, 6.948], [-6.557, -2.19, 6.951], [-10.932, -6.558, 6.942], [-6.551, -6.556, 6.926], [-6.552, -4.396, 8.494], [-6.534, -8.719, 8.493], [-2.194, -4.375, 8.502], [-10.927, -8.738, 8.509], [-8.72, -8.691, 10.013], [-8.742, -4.419, 10.018], [-4.379, -4.343, 10.041], [-8.74, -0.007, 10.059], [-4.388, -2.128, 11.547], [-8.746, -2.245, 11.553], [-4.33, -6.53, 11.591], [-8.85, -6.56, 11.702], [-2.194, -2.714, 13.089], [-6.547, -1.749, 13.161], [-10.952, -5.331, 13.167], [-10.951, -7.811, 13.233], [-6.505, -6.614, 13.246], [-8.573, -2.855, 14.227], [-4.189, -4.129, 14.245], [-8.544, -5.39, 14.243], [-4.181, -1.652, 14.245], [-8.578, -0.379, 14.262], [-4.189, -6.612, 14.268], [-8.517, -7.876, 14.286], [-6.16, -0.415, 15.293], [-6.179, -7.891, 15.309], [-1.84, -1.611, 15.307], [-6.198, -2.915, 15.306], [-10.554, -4.143, 15.323], [-6.196, -5.358, 15.317], [-10.551, -6.641, 15.386], [-8.175, -4.133, 16.367], [-3.8, -0.386, 16.386], [-12.547, -7.888, 16.398], [-8.179, -1.64, 16.391], [-3.823, -2.877, 16.408], [-3.826, -5.376, 16.414], [-8.16, -6.626, 16.421], [-1.415, -0.387, 17.478], [-1.416, -2.877, 17.482], [-5.788, -1.637, 17.474], [-5.777, -6.634, 17.475], [-10.149, -7.894, 17.483], [-5.79, -4.132, 17.478], [-10.147, -5.373, 17.5], [-7.745, -7.879, 18.531], [-3.372, -6.637, 18.534], [-7.744, -5.375, 18.531], [-3.382, -1.628, 18.535], [-7.752, -0.395, 18.53], [-3.376, -4.132, 18.546], [-7.755, -2.886, 18.519], [-5.335, -0.385, 19.607], [-5.331, -7.882, 19.609], [-9.699, -6.631, 19.611], [-5.335, -2.882, 19.6], [-0.965, -1.639, 19.62], [-5.333, -5.385, 19.599], [-9.698, -4.126, 19.624], [-7.298, -1.641, 20.658], [-2.927, -0.381, 20.666], [-11.665, -7.882, 20.66], [-7.294, -4.125, 20.65], [-2.924, -2.884, 20.665], [-7.297, -6.632, 20.652], [-2.915, -5.387, 20.673], [-9.24, -2.889, 21.77], [-4.888, -1.635, 21.722], [-0.507, -0.396, 21.738], [-9.247, -5.375, 21.747], [-4.877, -4.137, 21.72], [-9.252, -7.868, 21.738], [-4.879, -6.628, 21.722]]}, "structure_relaxed_in_r2scan": {"lattice_angstrom": [[-8.74, 0.0, 0.0], [-4.37, -8.74, 0.0], [1.741, -3.251, 38.353]], "species": ["Cu", "Cu", "Cu", "Cu", "Cu", "Cu", "Cu", "Cu", "Cu", "Cu", "Cu", "Cu", "Cu", "Cu", "Cu", "Cu", "Cu", "Cu", "Cu", "Cu", "Al", "Cu", "Cu", "Cu", "Cu", "Al", "Cu", "Cu", "Al", "Cu", "Al", "Sb", "Sb", "Sb", "Sb", "Al", "Al", "Al", "Al", "Sb", "Sb", "Sb", "Sb", "Al", "Al", "Al", "Al", "Sb", "Sb", "Sb", "Sb", "Al", "Al", "Al", "Al", "Sb", "Sb", "Sb", "Sb", "Al", "Al", "Al", "Al", "Sb", "Sb", "Sb", "Sb", "Al", "Al", "Al", "Al", "Sb", "Sb", "Sb", "Sb", "Al", "Al", "Al", "Al", "Sb", "Sb", "Sb", "Sb", "Al", "Al", "Al", "Al", "Sb", "Sb", "Sb", "Sb", "Al", "Al", "Cu", "Al", "Al", "Cu", "Cu", "Cu", "Cu", "Cu", "Cu", "Cu", "Cu", "Cu", "Cu", "Cu", "Al", "Cu", "Cu", "Cu", "Cu", "Cu", "Cu", "Cu", "Cu", "Cu", "Cu", "Cu", "Cu", "Cu", "Cu", "Cu", "Cu", "Cu", "Cu", "Cu", "Cu", "Cu", "Cu", "Cu", "Cu", "Cu", "Cu", "Cu", "Cu", "Cu", "Cu", "Cu", "Cu", "Cu", "Cu", "Cu", "Cu", "Cu", "Cu", "Cu", "Cu", "Cu", "Cu", "Cu", "Cu"], "cartesian_positions_angstrom": [[-8.613, -2.126, -15.594], [-8.59, -7.126, -15.57], [-4.24, -5.883, -15.575], [-4.233, -8.381, -15.544], [-8.598, -4.613, -15.546], [-4.229, -0.881, -15.543], [-4.226, -3.386, -15.533], [-10.572, -5.863, -14.515], [-6.226, -4.627, -14.513], [-10.588, -8.374, -14.501], [-6.252, -2.135, -14.481], [-1.836, -3.347, -14.443], [-6.207, -7.124, -14.432], [-1.842, -0.899, -14.418], [-3.785, -7.16, -13.427], [-8.244, -0.91, -13.418], [-8.258, -3.366, -13.41], [-8.176, -5.838, -13.414], [-3.789, -4.642, -13.412], [-8.178, -8.366, -13.378], [-3.79, -2.133, -13.314], [-10.192, -4.647, -12.39], [-5.783, -3.395, -12.411], [-5.785, -0.886, -12.388], [-5.637, -5.845, -12.365], [-10.102, -7.126, -12.369], [-5.734, -8.354, -12.335], [-1.376, -2.132, -12.017], [-7.651, -2.145, -11.31], [-3.302, -6.068, -11.29], [-7.524, -6.895, -11.284], [-6.582, -4.476, -10.106], [-11.044, -8.552, -10.071], [-2.175, -4.027, -10.049], [-2.24, -0.395, -10.018], [-4.38, -4.335, -8.549], [-4.469, -0.05, -8.53], [-8.788, -4.388, -8.494], [-4.477, -8.711, -8.466], [-4.374, -6.513, -6.963], [-8.737, -6.59, -6.971], [-8.721, -2.185, -6.949], [-4.398, -2.195, -6.938], [-6.555, -2.185, -5.408], [-2.185, -2.185, -5.408], [-6.555, -6.555, -5.408], [-10.925, -6.555, -5.408], [-10.925, -8.74, -3.863], [-6.555, -8.74, -3.863], [-6.555, -4.37, -3.863], [-2.185, -4.37, -3.863], [-4.37, -4.37, -2.318], [-8.74, -4.37, -2.318], [0.0, 0.0, -2.318], [-4.37, 0.0, -2.318], [-4.37, -2.185, -0.772], [-8.74, -2.185, -0.772], [-4.37, -6.555, -0.772], [-8.74, -6.555, -0.772], [-10.925, -6.555, 0.772], [-6.555, -6.555, 0.772], [-6.555, -2.185, 0.772], [-2.185, -2.185, 0.772], [-2.185, -4.37, 2.318], [-6.555, -4.37, 2.318], [-10.925, -8.74, 2.318], [-6.555, -8.74, 2.318], [-4.37, 0.0, 3.863], [0.0, 0.0, 3.863], [-4.37, -4.37, 3.863], [-8.74, -4.37, 3.863], [-8.74, -6.555, 5.408], [-4.37, -6.555, 5.408], [-4.37, -2.185, 5.408], [-8.74, -2.185, 5.408], [-2.184, -2.173, 6.953], [-6.554, -2.178, 6.951], [-10.93, -6.558, 6.946], [-6.55, -6.556, 6.931], [-6.547, -4.384, 8.473], [-6.531, -8.715, 8.492], [-2.187, -4.369, 8.487], [-10.918, -8.735, 8.505], [-8.715, -8.676, 10.027], [-8.728, -4.399, 10.006], [-4.372, -4.337, 10.027], [-8.728, 0.003, 10.061], [-4.389, -2.131, 11.54], [-8.755, -2.229, 11.551], [-4.343, -6.513, 11.588], [-8.843, -6.527, 11.692], [-2.194, -2.755, 13.089], [-6.543, -1.759, 13.158], [-10.971, -5.338, 13.193], [-10.931, -7.823, 13.225], [-6.521, -6.634, 13.25], [-8.559, -2.877, 14.245], [-4.174, -4.119, 14.283], [-8.558, -5.394, 14.26], [-4.172, -1.638, 14.246], [-8.54, -0.381, 14.284], [-4.194, -6.615, 14.27], [-8.525, -7.886, 14.307], [-6.144, -0.423, 15.299], [-6.167, -7.897, 15.313], [-1.83, -1.609, 15.312], [-6.19, -2.914, 15.308], [-10.548, -4.137, 15.345], [-6.182, -5.364, 15.32], [-10.546, -6.647, 15.4], [-8.165, -4.149, 16.392], [-3.799, -0.392, 16.405], [-12.545, -7.893, 16.42], [-8.174, -1.647, 16.405], [-3.814, -2.873, 16.429], [-3.822, -5.384, 16.424], [-8.15, -6.632, 16.436], [-1.43, -0.388, 17.488], [-1.412, -2.875, 17.497], [-5.796, -1.643, 17.484], [-5.776, -6.637, 17.495], [-10.15, -7.901, 17.488], [-5.797, -4.136, 17.477], [-10.16, -5.376, 17.507], [-7.756, -7.887, 18.546], [-3.376, -6.636, 18.544], [-7.752, -5.382, 18.546], [-3.389, -1.627, 18.555], [-7.76, -0.402, 18.54], [-3.391, -4.133, 18.556], [-7.767, -2.892, 18.53], [-5.342, -0.387, 19.621], [-5.335, -7.886, 19.617], [-9.711, -6.629, 19.618], [-5.349, -2.883, 19.606], [-0.976, -1.641, 19.631], [-5.34, -5.382, 19.601], [-9.702, -4.132, 19.633], [-7.306, -1.646, 20.666], [-2.93, -0.376, 20.682], [-11.674, -7.881, 20.663], [-7.299, -4.125, 20.659], [-2.927, -2.886, 20.667], [-7.296, -6.632, 20.659], [-2.92, -5.386, 20.682], [-9.251, -2.885, 21.776], [-4.89, -1.637, 21.728], [-0.515, -0.396, 21.748], [-9.249, -5.377, 21.75], [-4.891, -4.133, 21.728], [-9.269, -7.864, 21.744], [-4.884, -6.624, 21.726]]}}, {"contact_face": "(111)", "contact_strains_percent": [3.7, -0.2], "area_angstrom2": 114.6, "formula": "Al51Cu137Sb48", "electron_barrier_eV": 0.96, "hole_barrier_eV": 0.61, "interface_energy_J_per_m2": 1.0, "rough_electron_barriers_at_the_semiconductors_upper_and_lower_faces_from_the_field_in_its_middle_eV": [1.02, 0.9], "k_mesh": [4, 2, 1], "largest_force_eV_per_angstrom": 0.031, "relaxation_settled": true, "thickest_mixed_layer_angstrom": 0.1, "contact_atoms": 137, "contact_atoms_over_3.6_angstrom_from_the_semiconductors": 88, "structure_from_the_learned_potential": {"lattice_angstrom": [[8.74, 0.0, 0.0], [0.0, 13.11, 0.0], [-4.341, 3.3, 38.732]], "species": ["Cu", "Cu", "Cu", "Cu", "Cu", "Cu", "Cu", "Cu", "Cu", "Cu", "Cu", "Cu", "Cu", "Cu", "Cu", "Cu", "Cu", "Cu", "Cu", "Cu", "Cu", "Cu", "Cu", "Cu", "Cu", "Al", "Cu", "Cu", "Cu", "Cu", "Cu", "Cu", "Cu", "Cu", "Cu", "Cu", "Cu", "Cu", "Al", "Al", "Al", "Al", "Al", "Sb", "Sb", "Sb", "Sb", "Sb", "Sb", "Al", "Al", "Al", "Al", "Al", "Al", "Sb", "Sb", "Sb", "Sb", "Sb", "Sb", "Al", "Al", "Al", "Al", "Al", "Al", "Sb", "Sb", "Sb", "Sb", "Sb", "Sb", "Al", "Al", "Al", "Al", "Al", "Al", "Sb", "Sb", "Sb", "Sb", "Sb", "Sb", "Al", "Al", "Al", "Al", "Al", "Al", "Sb", "Sb", "Sb", "Sb", "Sb", "Sb", "Al", "Al", "Al", "Al", "Al", "Al", "Sb", "Sb", "Sb", "Sb", "Sb", "Sb", "Al", "Al", "Al", "Al", "Al", "Al", "Sb", "Sb", "Sb", "Sb", "Sb", "Sb", "Al", "Al", "Al", "Al", "Al", "Al", "Sb", "Sb", "Sb", "Sb", "Sb", "Sb", "Al", "Al", "Al", "Cu", "Cu", "Cu", "Cu", "Cu", "Cu", "Cu", "Cu", "Cu", "Cu", "Cu", "Cu", "Cu", "Cu", "Cu", "Cu", "Cu", "Cu", "Cu", "Cu", "Cu", "Cu", "Cu", "Cu", "Cu", "Cu", "Cu", "Cu", "Cu", "Cu", "Cu", "Cu", "Cu", "Cu", "Cu", "Cu", "Cu", "Cu", "Cu", "Cu", "Cu", "Cu", "Cu", "Cu", "Cu", "Cu", "Cu", "Cu", "Cu", "Cu", "Cu", "Cu", "Cu", "Cu", "Cu", "Cu", "Cu", "Cu", "Cu", "Cu", "Cu", "Cu", "Cu", "Cu", "Cu", "Cu", "Cu", "Cu", "Cu", "Cu", "Cu", "Cu", "Cu", "Cu", "Cu", "Cu", "Cu", "Cu", "Cu", "Cu", "Cu", "Cu", "Cu", "Cu", "Cu", "Cu", "Cu", "Cu", "Cu", "Cu", "Cu", "Cu", "Cu", "Cu", "Cu", "Cu", "Cu", "Cu", "Cu", "Cu"], "cartesian_positions_angstrom": [[2.27, 0.286, -14.65], [4.465, 12.119, -14.6], [6.627, 10.707, -14.59], [4.446, 9.388, -14.583], [2.295, 10.738, -14.588], [2.254, 8.079, -14.568], [6.643, 2.881, -14.549], [2.287, 2.89, -14.567], [0.13, 12.052, -14.568], [2.272, 5.499, -14.541], [0.096, 4.201, -14.529], [6.645, 5.519, -14.525], [4.471, 4.204, -14.524], [4.489, 1.575, -14.549], [6.65, 8.123, -14.528], [0.118, 1.596, -14.551], [6.689, 0.255, -14.527], [0.088, 9.417, -14.504], [4.464, 6.8, -14.489], [0.074, 6.799, -14.48], [5.028, 10.777, -12.636], [2.896, 12.117, -12.619], [2.966, 1.523, -12.587], [2.892, 9.412, -12.576], [7.334, 4.203, -12.529], [7.348, 11.956, -12.534], [2.952, 4.167, -12.508], [0.744, 0.279, -12.529], [0.78, 10.74, -12.519], [0.783, 5.492, -12.474], [5.159, 2.882, -12.472], [5.126, 8.124, -12.484], [0.758, 8.107, -12.47], [0.793, 2.887, -12.482], [5.148, 5.53, -12.431], [5.204, 0.285, -12.474], [7.322, 6.822, -12.442], [7.279, 9.46, -12.414], [7.366, 1.651, -12.417], [2.95, 6.788, -12.396], [3.52, 10.854, -10.635], [3.694, 2.622, -10.541], [6.111, 10.625, -10.477], [6.157, 4.286, -10.217], [2.283, 0.179, -10.178], [1.887, 4.642, -10.112], [2.205, 8.548, -10.109], [6.749, 8.055, -10.093], [6.706, 0.1, -9.968], [4.496, 8.79, -8.657], [8.446, 4.302, -8.588], [4.46, 13.162, -8.467], [0.057, 8.634, -8.478], [4.117, 4.543, -8.466], [0.138, 0.019, -8.462], [4.346, 2.28, -6.963], [4.363, 6.683, -6.936], [4.384, 10.924, -6.972], [0.004, 2.197, -6.958], [-0.008, 6.455, -6.95], [0.023, 10.885, -6.998], [6.555, 10.925, -5.408], [6.555, 2.185, -5.408], [6.555, 6.555, -5.408], [2.185, 10.925, -5.408], [2.185, 2.185, -5.408], [2.185, 6.555, -5.408], [6.555, 0.0, -3.863], [6.555, 4.37, -3.863], [6.555, 8.74, -3.863], [2.185, 0.0, -3.863], [2.185, 4.37, -3.863], [2.185, 8.74, -3.863], [0.0, 8.74, -2.318], [0.0, 13.11, -2.318], [0.0, 4.37, -2.318], [4.37, 8.74, -2.318], [4.37, 13.11, -2.318], [4.37, 4.37, -2.318], [0.0, 10.925, -0.772], [0.0, 2.185, -0.772], [0.0, 6.555, -0.772], [4.37, 10.925, -0.772], [4.37, 2.185, -0.772], [4.37, 6.555, -0.772], [2.185, 6.555, 0.772], [2.185, 10.925, 0.772], [2.185, 2.185, 0.772], [6.555, 6.555, 0.772], [6.555, 10.925, 0.772], [6.555, 2.185, 0.772], [2.185, 8.74, 2.318], [2.185, 0.0, 2.318], [2.185, 4.37, 2.318], [6.555, 8.74, 2.318], [6.555, 0.0, 2.318], [6.555, 4.37, 2.318], [4.37, 4.37, 3.863], [4.37, 8.74, 3.863], [4.37, 13.11, 3.863], [0.0, 4.37, 3.863], [0.0, 8.74, 3.863], [0.0, 13.11, 3.863], [4.37, 6.555, 5.408], [4.37, 10.925, 5.408], [4.37, 2.185, 5.408], [0.0, 6.555, 5.408], [0.0, 10.925, 5.408], [0.0, 2.185, 5.408], [6.549, 2.197, 6.951], [6.555, 6.568, 6.945], [6.546, 10.886, 6.943], [2.171, 2.186, 6.925], [2.198, 6.557, 6.963], [2.197, 10.922, 6.959], [6.509, 13.086, 8.467], [2.128, 0.032, 8.49], [2.16, 4.337, 8.494], [2.325, 8.745, 8.512], [6.562, 4.391, 8.506], [6.585, 8.726, 8.533], [0.124, 8.717, 9.985], [4.352, 4.351, 10.012], [4.342, 0.11, 10.017], [8.658, 13.072, 10.032], [8.736, 4.344, 10.068], [4.444, 8.757, 10.246], [0.036, 10.88, 11.593], [0.048, 6.557, 11.612], [8.723, 2.128, 11.628], [4.843, 2.28, 11.656], [3.878, 6.396, 11.673], [3.83, 11.178, 11.684], [6.256, 10.097, 12.029], [6.288, 7.44, 12.038], [2.459, 1.109, 12.038], [1.106, 11.415, 13.948], [5.424, 11.44, 13.96], [1.137, 6.179, 13.956], [3.24, 12.734, 13.954], [1.114, 3.533, 13.961], [7.654, 2.234, 13.974], [5.483, 0.934, 13.976], [5.448, 6.154, 13.981], [3.294, 4.87, 13.984], [7.679, 4.877, 13.996], [5.504, 3.563, 13.991], [7.648, 12.725, 14.01], [1.112, 8.805, 14.011], [3.304, 7.514, 14.013], [3.345, 2.281, 14.008], [3.299, 10.075, 14.022], [1.09, 0.936, 14.025], [7.69, 10.152, 14.043], [7.71, 7.448, 14.053], [5.559, 8.787, 14.056], [1.785, 4.862, 15.971], [6.136, 12.735, 15.982], [6.167, 4.871, 15.991], [1.78, 7.489, 16.009], [8.344, 3.546, 16.0], [1.772, 12.721, 16.009], [1.778, 10.123, 16.011], [3.976, 8.8, 16.023], [3.973, 0.917, 16.015], [6.16, 2.242, 16.014], [1.813, 2.254, 16.022], [3.989, 3.581, 16.025], [8.33, 0.938, 16.03], [6.154, 10.15, 16.044], [8.331, 8.805, 16.044], [3.95, 11.429, 16.041], [6.163, 7.454, 16.048], [3.962, 6.182, 16.049], [8.35, 11.446, 16.064], [8.368, 6.159, 16.067], [6.84, 6.169, 18.069], [2.453, 6.176, 18.053], [0.279, 7.495, 18.076], [6.822, 8.802, 18.065], [4.64, 7.498, 18.066], [2.453, 8.805, 18.059], [0.272, 10.111, 18.07], [6.83, 11.443, 18.07], [4.64, 10.112, 18.069], [2.452, 11.423, 18.068], [0.284, 12.747, 18.079], [6.832, 0.927, 18.054], [4.651, 12.73, 18.059], [2.472, 0.927, 18.053], [0.293, 2.248, 18.046], [6.841, 3.558, 18.041], [4.653, 2.245, 18.043], [2.478, 3.569, 18.052], [0.295, 4.849, 18.058], [4.664, 4.874, 18.059], [7.506, 7.494, 20.111], [3.13, 7.493, 20.106], [0.947, 8.805, 20.116], [7.494, 10.106, 20.101], [5.312, 8.801, 20.107], [3.132, 10.113, 20.114], [0.945, 11.413, 20.105], [7.512, 12.734, 20.115], [5.32, 11.42, 20.11], [3.144, 12.726, 20.106], [0.969, 0.938, 20.098], [7.524, 2.244, 20.079], [5.327, 0.93, 20.089], [3.156, 2.246, 20.095], [0.975, 3.555, 20.092], [7.518, 4.874, 20.085], [5.333, 3.555, 20.084], [3.15, 4.873, 20.099], [0.958, 6.179, 20.107], [5.318, 6.191, 20.092], [8.178, 8.807, 22.164], [3.807, 8.805, 22.163], [1.624, 10.112, 22.163], [8.171, 11.391, 22.143], [5.974, 10.095, 22.15], [3.818, 11.415, 22.173], [1.626, 12.708, 22.123], [8.206, 0.936, 22.132], [5.996, 12.731, 22.143], [3.826, 0.924, 22.148], [1.651, 2.249, 22.13], [8.203, 3.579, 22.1], [6.017, 2.236, 22.102], [3.836, 3.563, 22.146], [1.646, 4.866, 22.144], [8.198, 6.188, 22.148], [6.004, 4.892, 22.098], [3.812, 6.188, 22.15], [1.627, 7.504, 22.153], [5.992, 7.49, 22.144]]}, "structure_relaxed_in_r2scan": {"lattice_angstrom": [[8.74, 0.0, 0.0], [0.0, 13.11, 0.0], [-4.363, 3.29, 38.764]], "species": ["Cu", "Cu", "Cu", "Cu", "Cu", "Cu", "Cu", "Cu", "Cu", "Cu", "Cu", "Cu", "Cu", "Cu", "Cu", "Cu", "Cu", "Cu", "Cu", "Cu", "Cu", "Cu", "Cu", "Cu", "Cu", "Al", "Cu", "Cu", "Cu", "Cu", "Cu", "Cu", "Cu", "Cu", "Cu", "Cu", "Cu", "Cu", "Al", "Al", "Al", "Al", "Al", "Sb", "Sb", "Sb", "Sb", "Sb", "Sb", "Al", "Al", "Al", "Al", "Al", "Al", "Sb", "Sb", "Sb", "Sb", "Sb", "Sb", "Al", "Al", "Al", "Al", "Al", "Al", "Sb", "Sb", "Sb", "Sb", "Sb", "Sb", "Al", "Al", "Al", "Al", "Al", "Al", "Sb", "Sb", "Sb", "Sb", "Sb", "Sb", "Al", "Al", "Al", "Al", "Al", "Al", "Sb", "Sb", "Sb", "Sb", "Sb", "Sb", "Al", "Al", "Al", "Al", "Al", "Al", "Sb", "Sb", "Sb", "Sb", "Sb", "Sb", "Al", "Al", "Al", "Al", "Al", "Al", "Sb", "Sb", "Sb", "Sb", "Sb", "Sb", "Al", "Al", "Al", "Al", "Al", "Al", "Sb", "Sb", "Sb", "Sb", "Sb", "Sb", "Al", "Al", "Al", "Cu", "Cu", "Cu", "Cu", "Cu", "Cu", "Cu", "Cu", "Cu", "Cu", "Cu", "Cu", "Cu", "Cu", "Cu", "Cu", "Cu", "Cu", "Cu", "Cu", "Cu", "Cu", "Cu", "Cu", "Cu", "Cu", "Cu", "Cu", "Cu", "Cu", "Cu", "Cu", "Cu", "Cu", "Cu", "Cu", "Cu", "Cu", "Cu", "Cu", "Cu", "Cu", "Cu", "Cu", "Cu", "Cu", "Cu", "Cu", "Cu", "Cu", "Cu", "Cu", "Cu", "Cu", "Cu", "Cu", "Cu", "Cu", "Cu", "Cu", "Cu", "Cu", "Cu", "Cu", "Cu", "Cu", "Cu", "Cu", "Cu", "Cu", "Cu", "Cu", "Cu", "Cu", "Cu", "Cu", "Cu", "Cu", "Cu", "Cu", "Cu", "Cu", "Cu", "Cu", "Cu", "Cu", "Cu", "Cu", "Cu", "Cu", "Cu", "Cu", "Cu", "Cu", "Cu", "Cu", "Cu", "Cu", "Cu", "Cu"], "cartesian_positions_angstrom": [[2.277, 0.286, -14.662], [4.468, 12.111, -14.619], [6.63, 10.701, -14.604], [4.447, 9.393, -14.612], [2.291, 10.737, -14.602], [2.258, 8.096, -14.6], [6.645, 2.886, -14.577], [2.287, 2.894, -14.594], [0.137, 12.054, -14.589], [2.275, 5.504, -14.567], [0.096, 4.206, -14.548], [6.649, 5.52, -14.548], [4.472, 4.211, -14.554], [4.491, 1.581, -14.588], [6.658, 8.125, -14.549], [0.126, 1.597, -14.581], [6.683, 0.256, -14.57], [0.083, 9.424, -14.53], [4.479, 6.806, -14.53], [0.083, 6.801, -14.51], [5.036, 10.765, -12.653], [2.907, 12.118, -12.635], [2.969, 1.527, -12.614], [2.907, 9.41, -12.594], [7.337, 4.202, -12.538], [7.36, 11.953, -12.558], [2.957, 4.171, -12.528], [0.759, 0.269, -12.542], [0.788, 10.737, -12.54], [0.771, 5.493, -12.486], [5.154, 2.872, -12.504], [5.136, 8.126, -12.524], [0.747, 8.122, -12.504], [0.794, 2.882, -12.509], [5.149, 5.531, -12.468], [5.187, 0.274, -12.536], [7.33, 6.817, -12.47], [7.29, 9.449, -12.417], [7.368, 1.642, -12.449], [2.959, 6.797, -12.441], [3.534, 10.844, -10.645], [3.699, 2.594, -10.571], [6.118, 10.64, -10.476], [6.148, 4.319, -10.227], [2.276, 0.16, -10.168], [1.879, 4.615, -10.12], [2.213, 8.514, -10.129], [6.733, 8.03, -10.122], [6.675, 0.134, -9.969], [4.51, 8.822, -8.671], [8.433, 4.277, -8.588], [4.441, 13.171, -8.44], [0.052, 8.641, -8.498], [4.109, 4.535, -8.474], [0.133, -0.005, -8.46], [4.35, 2.29, -6.94], [4.362, 6.697, -6.944], [4.38, 10.932, -6.948], [-0.002, 2.178, -6.949], [-0.013, 6.456, -6.961], [0.019, 10.874, -6.989], [6.555, 10.925, -5.408], [6.555, 2.185, -5.408], [6.555, 6.555, -5.408], [2.185, 10.925, -5.408], [2.185, 2.185, -5.408], [2.185, 6.555, -5.408], [6.555, 0.0, -3.863], [6.555, 4.37, -3.863], [6.555, 8.74, -3.863], [2.185, 0.0, -3.863], [2.185, 4.37, -3.863], [2.185, 8.74, -3.863], [0.0, 8.74, -2.318], [0.0, 13.11, -2.318], [0.0, 4.37, -2.318], [4.37, 8.74, -2.318], [4.37, 13.11, -2.318], [4.37, 4.37, -2.318], [0.0, 10.925, -0.772], [0.0, 2.185, -0.772], [0.0, 6.555, -0.772], [4.37, 10.925, -0.772], [4.37, 2.185, -0.772], [4.37, 6.555, -0.772], [2.185, 6.555, 0.772], [2.185, 10.925, 0.772], [2.185, 2.185, 0.772], [6.555, 6.555, 0.772], [6.555, 10.925, 0.772], [6.555, 2.185, 0.772], [2.185, 8.74, 2.318], [2.185, 0.0, 2.318], [2.185, 4.37, 2.318], [6.555, 8.74, 2.318], [6.555, 0.0, 2.318], [6.555, 4.37, 2.318], [4.37, 4.37, 3.863], [4.37, 8.74, 3.863], [4.37, 13.11, 3.863], [0.0, 4.37, 3.863], [0.0, 8.74, 3.863], [0.0, 13.11, 3.863], [4.37, 6.555, 5.408], [4.37, 10.925, 5.408], [4.37, 2.185, 5.408], [0.0, 6.555, 5.408], [0.0, 10.925, 5.408], [0.0, 2.185, 5.408], [6.549, 2.202, 6.956], [6.558, 6.566, 6.947], [6.552, 10.892, 6.936], [2.174, 2.188, 6.934], [2.199, 6.561, 6.967], [2.197, 10.919, 6.962], [6.507, 13.09, 8.456], [2.135, 0.023, 8.487], [2.173, 4.348, 8.495], [2.344, 8.745, 8.52], [6.55, 4.391, 8.51], [6.6, 8.734, 8.508], [0.131, 8.722, 9.997], [4.352, 4.353, 10.053], [4.35, 0.112, 10.037], [8.651, 13.081, 10.033], [8.738, 4.349, 10.065], [4.479, 8.757, 10.262], [0.029, 10.891, 11.598], [0.035, 6.554, 11.618], [8.728, 2.137, 11.63], [4.875, 2.262, 11.674], [3.819, 6.418, 11.694], [3.781, 11.177, 11.699], [6.238, 10.116, 12.035], [6.273, 7.454, 12.04], [2.457, 1.114, 12.066], [1.117, 11.417, 13.948], [5.428, 11.445, 13.97], [1.143, 6.176, 13.953], [3.251, 12.748, 13.971], [1.12, 3.544, 13.956], [7.659, 2.248, 13.977], [5.495, 0.928, 13.977], [5.453, 6.158, 13.975], [3.297, 4.865, 13.983], [7.684, 4.878, 13.986], [5.515, 3.575, 13.993], [7.655, 12.727, 14.01], [1.12, 8.803, 14.016], [3.31, 7.519, 14.033], [3.35, 2.297, 14.007], [3.305, 10.07, 14.038], [1.082, 0.932, 14.047], [7.699, 10.144, 14.042], [7.719, 7.462, 14.056], [5.562, 8.793, 14.073], [1.791, 4.856, 15.981], [6.142, 12.739, 15.994], [6.173, 4.87, 15.995], [1.791, 7.48, 16.017], [8.353, 3.553, 16.005], [1.776, 12.718, 16.02], [1.787, 10.123, 16.024], [3.986, 8.799, 16.04], [3.98, 0.923, 16.024], [6.171, 2.24, 16.021], [1.82, 2.254, 16.032], [3.996, 3.58, 16.032], [8.332, 0.932, 16.037], [6.164, 10.148, 16.048], [8.351, 8.803, 16.053], [3.958, 11.434, 16.049], [6.174, 7.447, 16.049], [3.974, 6.169, 16.055], [8.355, 11.44, 16.063], [8.374, 6.158, 16.065], [6.84, 6.163, 18.077], [2.458, 6.172, 18.06], [0.278, 7.49, 18.078], [6.818, 8.796, 18.065], [4.639, 7.495, 18.066], [2.446, 8.798, 18.072], [0.267, 10.111, 18.077], [6.826, 11.443, 18.073], [4.642, 10.112, 18.075], [2.454, 11.417, 18.078], [0.281, 12.742, 18.081], [6.83, 0.923, 18.073], [4.646, 12.728, 18.068], [2.469, 0.922, 18.066], [0.288, 2.247, 18.041], [6.839, 3.558, 18.054], [4.653, 2.247, 18.042], [2.476, 3.567, 18.064], [0.295, 4.849, 18.066], [4.666, 4.867, 18.069], [7.504, 7.49, 20.115], [3.131, 7.487, 20.112], [0.94, 8.804, 20.126], [7.488, 10.106, 20.099], [5.31, 8.797, 20.117], [3.132, 10.112, 20.117], [0.944, 11.41, 20.111], [7.514, 12.728, 20.123], [5.32, 11.417, 20.117], [3.144, 12.722, 20.124], [0.964, 0.94, 20.102], [7.523, 2.243, 20.09], [5.316, 0.933, 20.093], [3.153, 2.242, 20.099], [0.971, 3.547, 20.098], [7.524, 4.87, 20.097], [5.332, 3.55, 20.095], [3.156, 4.871, 20.105], [0.959, 6.178, 20.111], [5.317, 6.191, 20.098], [8.163, 8.809, 22.162], [3.795, 8.8, 22.169], [1.617, 10.111, 22.162], [8.158, 11.384, 22.143], [5.96, 10.095, 22.152], [3.808, 11.407, 22.178], [1.608, 12.704, 22.129], [8.188, 0.933, 22.141], [5.978, 12.73, 22.141], [3.807, 0.925, 22.158], [1.632, 2.243, 22.14], [8.186, 3.57, 22.116], [5.998, 2.234, 22.114], [3.82, 3.557, 22.15], [1.63, 4.859, 22.135], [8.183, 6.184, 22.148], [5.988, 4.885, 22.099], [3.799, 6.187, 22.159], [1.612, 7.498, 22.162], [5.974, 7.486, 22.151]]}}, {"contact_face": "(111)", "contact_strains_percent": [-2.2, -5.9], "area_angstrom2": 76.4, "formula": "Al38Cu103Sb32", "electron_barrier_eV": 0.86, "hole_barrier_eV": 0.72, "interface_energy_J_per_m2": 0.56, "k_mesh": [4, 4, 1], "largest_force_eV_per_angstrom": 0.049, "relaxation_settled": true, "thickest_mixed_layer_angstrom": 3.4, "contact_atoms": 103, "contact_atoms_over_3.6_angstrom_from_the_semiconductors": 48, "structure_from_the_learned_potential": {"lattice_angstrom": [[8.74, 0.0, 0.0], [0.0, 8.74, 0.0], [-0.891, -1.682, 41.002]], "species": ["Cu", "Cu", "Cu", "Cu", "Cu", "Cu", "Cu", "Cu", "Cu", "Cu", "Cu", "Cu", "Cu", "Al", "Cu", "Cu", "Cu", "Cu", "Cu", "Cu", "Cu", "Al", "Cu", "Cu", "Al", "Cu", "Cu", "Al", "Cu", "Cu", "Cu", "Al", "Cu", "Cu", "Al", "Sb", "Sb", "Sb", "Sb", "Al", "Al", "Al", "Al", "Sb", "Sb", "Sb", "Sb", "Al", "Al", "Al", "Al", "Sb", "Sb", "Sb", "Sb", "Al", "Al", "Al", "Al", "Sb", "Sb", "Sb", "Sb", "Al", "Al", "Al", "Al", "Sb", "Sb", "Sb", "Sb", "Al", "Al", "Al", "Al", "Sb", "Sb", "Sb", "Sb", "Al", "Al", "Al", "Al", "Sb", "Sb", "Sb", "Sb", "Al", "Al", "Al", "Al", "Sb", "Sb", "Sb", "Sb", "Cu", "Cu", "Cu", "Cu", "Cu", "Cu", "Cu", "Cu", "Cu", "Al", "Cu", "Cu", "Al", "Cu", "Al", "Cu", "Cu", "Al", "Cu", "Cu", "Cu", "Cu", "Cu", "Cu", "Cu", "Cu", "Cu", "Cu", "Cu", "Cu", "Cu", "Cu", "Cu", "Cu", "Cu", "Cu", "Cu", "Cu", "Cu", "Cu", "Cu", "Cu", "Cu", "Cu", "Cu", "Cu", "Cu", "Cu", "Cu", "Cu", "Cu", "Cu", "Cu", "Cu", "Cu", "Cu", "Cu", "Cu", "Cu", "Cu", "Cu", "Cu", "Cu", "Cu", "Cu", "Cu", "Cu", "Cu", "Cu", "Cu", "Cu", "Cu", "Cu", "Cu", "Cu", "Cu", "Cu", "Cu"], "cartesian_positions_angstrom": [[6.856, 5.634, -16.137], [3.982, 2.779, -15.622], [1.112, 8.641, -14.98], [-0.146, 3.86, -16.057], [3.358, 9.152, -16.135], [1.579, 2.144, -16.046], [7.475, 8.065, -15.503], [5.746, 1.052, -15.53], [5.114, 7.395, -16.144], [0.46, 6.297, -15.574], [4.577, 5.192, -15.07], [2.864, 6.934, -15.088], [2.198, 4.51, -15.551], [6.295, 3.436, -14.964], [8.068, 1.68, -14.873], [7.972, 4.902, -13.914], [6.233, 6.678, -13.975], [0.96, 3.201, -13.606], [2.304, 8.062, -12.784], [2.74, 1.471, -13.951], [4.495, 8.456, -13.973], [-0.166, 7.259, -13.175], [3.406, 3.859, -13.379], [1.634, 5.61, -13.411], [4.069, 6.308, -12.808], [0.454, 0.951, -12.77], [5.763, 4.501, -12.726], [7.428, 2.66, -12.376], [6.757, 8.98, -12.932], [5.044, 2.067, -13.205], [8.674, 4.915, -11.631], [2.468, 2.218, -11.702], [4.374, 8.929, -11.596], [6.543, 6.636, -11.573], [1.848, 6.388, -11.13], [6.644, 8.862, -10.246], [2.221, 4.157, -9.815], [6.513, 4.429, -10.149], [2.094, 0.058, -9.989], [8.656, 4.363, -8.505], [4.452, 8.753, -8.631], [4.451, 4.346, -8.398], [8.622, 0.054, -8.453], [4.391, 6.601, -6.992], [4.392, 2.123, -6.956], [-0.007, 6.563, -6.98], [-0.028, 2.214, -6.926], [6.555, 2.185, -5.408], [6.555, 6.555, -5.408], [2.185, 2.185, -5.408], [2.185, 6.555, -5.408], [6.555, 4.37, -3.863], [6.555, 0.0, -3.863], [2.185, 4.37, -3.863], [2.185, 0.0, -3.863], [0.0, 0.0, -2.318], [0.0, 4.37, -2.318], [4.37, 0.0, -2.318], [4.37, 4.37, -2.318], [0.0, 2.185, -0.772], [0.0, 6.555, -0.772], [4.37, 2.185, -0.772], [4.37, 6.555, -0.772], [2.185, 6.555, 0.772], [2.185, 2.185, 0.772], [6.555, 6.555, 0.772], [6.555, 2.185, 0.772], [2.185, 0.0, 2.318], [2.185, 4.37, 2.318], [6.555, 0.0, 2.318], [6.555, 4.37, 2.318], [4.37, 4.37, 3.863], [4.37, 0.0, 3.863], [0.0, 4.37, 3.863], [0.0, 0.0, 3.863], [4.37, 6.555, 5.408], [4.37, 2.185, 5.408], [0.0, 6.555, 5.408], [0.0, 2.185, 5.408], [6.544, 2.242, 6.941], [6.551, 6.572, 6.94], [2.19, 2.19, 6.947], [2.19, 6.487, 6.952], [6.585, 4.409, 8.537], [6.489, 0.042, 8.458], [2.239, 8.707, 8.442], [2.206, 4.328, 8.561], [4.361, 8.636, 10.082], [4.425, 4.297, 10.097], [8.747, 4.386, 10.109], [8.733, 0.041, 9.833], [0.117, 2.063, 11.576], [4.226, 2.082, 11.666], [4.071, 6.448, 11.677], [8.686, 6.742, 11.516], [5.386, 8.52, 12.677], [6.464, 3.258, 12.121], [8.596, 4.474, 12.71], [7.466, 1.338, 13.635], [6.434, 6.063, 13.127], [2.186, 2.658, 13.082], [1.932, 7.23, 13.216], [5.137, 1.793, 14.242], [4.146, 6.503, 14.247], [1.997, 4.876, 14.287], [0.355, 3.132, 14.711], [8.255, 7.742, 13.798], [6.74, 3.864, 14.428], [8.431, 5.611, 14.953], [6.07, 8.169, 14.955], [3.481, 0.086, 14.596], [4.334, 4.073, 13.794], [1.162, 0.754, 14.459], [7.005, 1.604, 16.028], [1.766, 6.894, 15.755], [2.847, 2.583, 15.498], [6.002, 5.778, 16.025], [4.661, 1.052, 16.88], [4.138, 7.383, 16.588], [1.264, 4.494, 16.892], [5.18, 3.321, 16.197], [3.544, 5.038, 16.14], [7.612, 3.912, 16.705], [0.632, 2.057, 16.769], [8.522, -0.344, 16.132], [8.206, 6.259, 17.24], [6.412, 8.025, 17.311], [2.316, 0.385, 16.713], [5.109, 6.641, 18.802], [2.711, 6.07, 18.215], [0.522, 5.54, 19.332], [6.844, 4.935, 18.805], [5.734, 0.326, 19.39], [3.428, -0.313, 18.786], [1.007, 7.816, 18.297], [7.502, 7.294, 19.407], [6.244, 2.524, 18.294], [4.002, 2.057, 19.241], [1.66, 1.43, 18.88], [7.999, 0.812, 18.354], [4.484, 4.307, 18.285], [2.254, 3.806, 19.231], [-0.101, 3.199, 18.838], [4.444, 7.713, 21.017], [2.065, 7.113, 20.475], [-0.172, 6.612, 21.568], [6.173, 5.979, 21.023], [5.066, 1.374, 21.549], [2.717, 0.734, 21.014], [0.321, 0.115, 20.54], [6.814, -0.377, 21.591], [5.55, 3.597, 20.471], [3.304, 3.106, 21.488], [0.944, 2.499, 21.023], [7.317, 1.865, 20.521], [3.787, 5.348, 20.46], [1.563, 4.855, 21.523], [7.92, 4.251, 21.021], [3.771, 0.036, 23.201], [1.384, -0.574, 22.71], [7.878, -1.067, 23.816], [5.511, 7.041, 23.234], [4.37, 2.43, 23.725], [1.996, 1.79, 23.22], [-0.364, 1.166, 22.732], [6.127, 0.678, 23.808], [4.869, 4.654, 22.665], [2.617, 4.161, 23.722], [0.242, 3.544, 23.23], [6.632, 2.911, 22.694], [3.123, 6.403, 22.676], [0.879, 5.924, 23.744], [7.242, 5.309, 23.232]]}, "structure_relaxed_in_r2scan": {"lattice_angstrom": [[8.74, 0.0, 0.0], [0.0, 8.74, 0.0], [-0.897, -1.652, 41.006]], "species": ["Cu", "Cu", "Cu", "Cu", "Cu", "Cu", "Cu", "Cu", "Cu", "Cu", "Cu", "Cu", "Cu", "Al", "Cu", "Cu", "Cu", "Cu", "Cu", "Cu", "Cu", "Al", "Cu", "Cu", "Al", "Cu", "Cu", "Al", "Cu", "Cu", "Cu", "Al", "Cu", "Cu", "Al", "Sb", "Sb", "Sb", "Sb", "Al", "Al", "Al", "Al", "Sb", "Sb", "Sb", "Sb", "Al", "Al", "Al", "Al", "Sb", "Sb", "Sb", "Sb", "Al", "Al", "Al", "Al", "Sb", "Sb", "Sb", "Sb", "Al", "Al", "Al", "Al", "Sb", "Sb", "Sb", "Sb", "Al", "Al", "Al", "Al", "Sb", "Sb", "Sb", "Sb", "Al", "Al", "Al", "Al", "Sb", "Sb", "Sb", "Sb", "Al", "Al", "Al", "Al", "Sb", "Sb", "Sb", "Sb", "Cu", "Cu", "Cu", "Cu", "Cu", "Cu", "Cu", "Cu", "Cu", "Al", "Cu", "Cu", "Al", "Cu", "Al", "Cu", "Cu", "Al", "Cu", "Cu", "Cu", "Cu", "Cu", "Cu", "Cu", "Cu", "Cu", "Cu", "Cu", "Cu", "Cu", "Cu", "Cu", "Cu", "Cu", "Cu", "Cu", "Cu", "Cu", "Cu", "Cu", "Cu", "Cu", "Cu", "Cu", "Cu", "Cu", "Cu", "Cu", "Cu", "Cu", "Cu", "Cu", "Cu", "Cu", "Cu", "Cu", "Cu", "Cu", "Cu", "Cu", "Cu", "Cu", "Cu", "Cu", "Cu", "Cu", "Cu", "Cu", "Cu", "Cu", "Cu", "Cu", "Cu", "Cu", "Cu", "Cu", "Cu"], "cartesian_positions_angstrom": [[6.855, 5.637, -16.142], [3.981, 2.778, -15.627], [1.122, 8.638, -14.991], [-0.142, 3.852, -16.068], [3.363, 9.151, -16.141], [1.585, 2.143, -16.051], [7.476, 8.056, -15.487], [5.738, 1.046, -15.528], [5.11, 7.392, -16.144], [0.468, 6.292, -15.589], [4.585, 5.19, -15.071], [2.872, 6.927, -15.087], [2.197, 4.507, -15.553], [6.298, 3.424, -14.97], [8.068, 1.663, -14.895], [7.959, 4.925, -13.947], [6.224, 6.681, -13.967], [0.962, 3.222, -13.648], [2.294, 8.067, -12.829], [2.753, 1.468, -13.965], [4.491, 8.454, -13.984], [-0.168, 7.269, -13.177], [3.395, 3.861, -13.392], [1.633, 5.615, -13.415], [4.062, 6.303, -12.804], [0.468, 0.969, -12.804], [5.746, 4.498, -12.733], [7.458, 2.691, -12.491], [6.768, 9.001, -12.956], [5.036, 2.075, -13.197], [8.647, 4.982, -11.671], [2.464, 2.208, -11.733], [4.366, 8.922, -11.622], [6.532, 6.6, -11.557], [1.836, 6.447, -11.134], [6.624, 8.825, -10.256], [2.247, 4.173, -9.853], [6.545, 4.326, -10.179], [2.098, 0.101, -9.945], [8.684, 4.34, -8.509], [4.458, 8.76, -8.612], [4.484, 4.369, -8.414], [8.607, 0.044, -8.452], [4.394, 6.606, -6.974], [4.391, 2.145, -6.951], [-0.015, 6.551, -6.976], [-0.026, 2.202, -6.913], [6.555, 2.185, -5.408], [6.555, 6.555, -5.408], [2.185, 2.185, -5.408], [2.185, 6.555, -5.408], [6.555, 4.37, -3.863], [6.555, 0.0, -3.863], [2.185, 4.37, -3.863], [2.185, 0.0, -3.863], [0.0, 0.0, -2.318], [0.0, 4.37, -2.318], [4.37, 0.0, -2.318], [4.37, 4.37, -2.318], [0.0, 2.185, -0.772], [0.0, 6.555, -0.772], [4.37, 2.185, -0.772], [4.37, 6.555, -0.772], [2.185, 6.555, 0.772], [2.185, 2.185, 0.772], [6.555, 6.555, 0.772], [6.555, 2.185, 0.772], [2.185, 0.0, 2.318], [2.185, 4.37, 2.318], [6.555, 0.0, 2.318], [6.555, 4.37, 2.318], [4.37, 4.37, 3.863], [4.37, 0.0, 3.863], [0.0, 4.37, 3.863], [0.0, 0.0, 3.863], [4.37, 6.555, 5.408], [4.37, 2.185, 5.408], [0.0, 6.555, 5.408], [0.0, 2.185, 5.408], [6.549, 2.234, 6.946], [6.551, 6.56, 6.939], [2.191, 2.186, 6.954], [2.194, 6.498, 6.958], [6.597, 4.406, 8.534], [6.482, 0.027, 8.444], [2.246, 8.709, 8.453], [2.222, 4.334, 8.555], [4.378, 8.642, 10.103], [4.443, 4.291, 10.115], [8.766, 4.368, 10.12], [8.724, 0.007, 9.824], [0.082, 2.035, 11.577], [4.158, 2.076, 11.684], [4.046, 6.454, 11.675], [8.727, 6.722, 11.559], [5.37, 8.505, 12.68], [6.418, 3.158, 12.2], [8.552, 4.437, 12.708], [7.479, 1.309, 13.663], [6.434, 6.069, 13.18], [2.124, 2.694, 13.068], [1.965, 7.267, 13.223], [5.141, 1.788, 14.241], [4.157, 6.509, 14.244], [1.986, 4.886, 14.281], [0.347, 3.135, 14.731], [8.283, 7.739, 13.82], [6.731, 3.847, 14.455], [8.404, 5.608, 14.944], [6.081, 8.157, 14.97], [3.51, 0.083, 14.611], [4.329, 4.068, 13.804], [1.187, 0.75, 14.477], [6.992, 1.611, 16.031], [1.753, 6.889, 15.762], [2.858, 2.566, 15.494], [5.995, 5.782, 16.03], [4.662, 1.05, 16.889], [4.136, 7.38, 16.611], [1.264, 4.504, 16.92], [5.164, 3.314, 16.209], [3.535, 5.039, 16.138], [7.614, 3.908, 16.718], [0.628, 2.059, 16.771], [8.512, -0.332, 16.14], [8.208, 6.263, 17.232], [6.413, 8.026, 17.323], [2.317, 0.38, 16.71], [5.116, 6.658, 18.822], [2.721, 6.076, 18.226], [0.526, 5.547, 19.329], [6.846, 4.952, 18.807], [5.736, 0.335, 19.402], [3.424, -0.304, 18.796], [1.006, 7.826, 18.287], [7.511, 7.299, 19.418], [6.246, 2.534, 18.306], [4.005, 2.067, 19.257], [1.662, 1.438, 18.879], [7.998, 0.819, 18.358], [4.491, 4.323, 18.286], [2.262, 3.81, 19.244], [-0.1, 3.209, 18.845], [4.444, 7.723, 21.024], [2.067, 7.123, 20.471], [-0.166, 6.618, 21.578], [6.173, 5.988, 21.034], [5.061, 1.386, 21.56], [2.717, 0.744, 21.018], [0.326, 0.123, 20.531], [6.817, -0.372, 21.602], [5.555, 3.609, 20.475], [3.311, 3.116, 21.501], [0.947, 2.506, 21.022], [7.319, 1.873, 20.526], [3.787, 5.359, 20.463], [1.562, 4.862, 21.53], [7.922, 4.26, 21.02], [3.776, 0.047, 23.206], [1.382, -0.559, 22.707], [7.878, -1.062, 23.827], [5.507, 7.045, 23.252], [4.367, 2.444, 23.742], [1.998, 1.802, 23.218], [-0.36, 1.175, 22.725], [6.125, 0.688, 23.801], [4.863, 4.665, 22.67], [2.614, 4.168, 23.733], [0.239, 3.554, 23.224], [6.634, 2.924, 22.698], [3.12, 6.417, 22.672], [0.886, 5.934, 23.758], [7.237, 5.321, 23.232]]}}, {"contact_face": "(100)", "contact_strains_percent": [-4.2, -4.2], "area_angstrom2": 76.4, "formula": "Al36Cu81Sb32", "electron_barrier_eV": 0.95, "hole_barrier_eV": 0.62, "interface_energy_J_per_m2": 0.91, "k_mesh": [4, 4, 1], "largest_force_eV_per_angstrom": 0.045, "relaxation_settled": true, "thickest_mixed_layer_angstrom": 0.4, "contact_atoms": 81, "contact_atoms_over_3.6_angstrom_from_the_semiconductors": 41, "structure_from_the_learned_potential": {"lattice_angstrom": [[8.74, 0.0, 0.0], [0.0, 8.74, 0.0], [3.351, 3.048, 37.247]], "species": ["Cu", "Cu", "Cu", "Cu", "Cu", "Cu", "Cu", "Cu", "Cu", "Cu", "Cu", "Cu", "Cu", "Cu", "Cu", "Cu", "Al", "Cu", "Cu", "Al", "Cu", "Cu", "Al", "Al", "Cu", "Sb", "Sb", "Sb", "Sb", "Al", "Al", "Al", "Al", "Sb", "Sb", "Sb", "Sb", "Al", "Al", "Al", "Al", "Sb", "Sb", "Sb", "Sb", "Al", "Al", "Al", "Al", "Sb", "Sb", "Sb", "Sb", "Al", "Al", "Al", "Al", "Sb", "Sb", "Sb", "Sb", "Al", "Al", "Al", "Al", "Sb", "Sb", "Sb", "Sb", "Al", "Al", "Al", "Al", "Sb", "Sb", "Sb", "Sb", "Al", "Al", "Al", "Al", "Sb", "Sb", "Sb", "Sb", "Cu", "Cu", "Al", "Cu", "Cu", "Al", "Al", "Cu", "Al", "Cu", "Cu", "Cu", "Cu", "Cu", "Cu", "Cu", "Cu", "Cu", "Cu", "Cu", "Cu", "Cu", "Cu", "Cu", "Cu", "Cu", "Cu", "Cu", "Cu", "Cu", "Cu", "Cu", "Cu", "Cu", "Cu", "Cu", "Cu", "Cu", "Cu", "Cu", "Cu", "Cu", "Cu", "Cu", "Cu", "Cu", "Cu", "Cu", "Cu", "Cu", "Cu", "Cu", "Cu", "Cu", "Cu", "Cu", "Cu", "Cu", "Cu", "Cu", "Cu", "Cu", "Cu", "Cu"], "cartesian_positions_angstrom": [[8.12, 8.606, -14.233], [6.05, 1.13, -14.193], [0.798, 1.78, -14.167], [6.885, 6.54, -14.133], [0.139, 5.14, -14.128], [3.337, 5.896, -14.071], [4.836, 7.788, -14.086], [1.367, 7.293, -14.066], [2.915, 0.519, -14.034], [7.42, 3.121, -14.014], [2.118, 3.797, -13.973], [5.446, 4.643, -13.932], [4.161, 2.579, -13.922], [1.119, 0.287, -12.291], [7.445, 4.944, -12.237], [7.545, 1.207, -12.269], [0.434, 3.095, -12.19], [3.182, 7.433, -12.176], [3.699, 4.603, -12.068], [5.745, 2.907, -12.05], [4.824, 0.589, -12.111], [8.029, 7.353, -12.12], [1.334, 5.805, -12.06], [5.542, 6.599, -11.932], [2.794, 2.185, -11.849], [6.695, 8.697, -10.184], [2.423, 0.117, -10.101], [2.015, 4.072, -10.022], [6.33, 4.524, -9.951], [0.141, 0.005, -8.598], [4.531, 0.018, -8.533], [8.582, 4.356, -8.443], [4.198, 4.38, -8.424], [4.357, 6.595, -6.954], [4.384, 2.173, -6.948], [0.013, 6.585, -6.987], [-0.01, 2.141, -6.964], [6.555, 2.185, -5.408], [6.555, 6.555, -5.408], [2.185, 2.185, -5.408], [2.185, 6.555, -5.408], [6.555, 4.37, -3.863], [6.555, 0.0, -3.863], [2.185, 4.37, -3.863], [2.185, 0.0, -3.863], [0.0, 0.0, -2.318], [0.0, 4.37, -2.318], [4.37, 0.0, -2.318], [4.37, 4.37, -2.318], [0.0, 2.185, -0.772], [0.0, 6.555, -0.772], [4.37, 2.185, -0.772], [4.37, 6.555, -0.772], [2.185, 6.555, 0.772], [2.185, 2.185, 0.772], [6.555, 6.555, 0.772], [6.555, 2.185, 0.772], [2.185, 0.0, 2.318], [2.185, 4.37, 2.318], [6.555, 0.0, 2.318], [6.555, 4.37, 2.318], [4.37, 4.37, 3.863], [4.37, 0.0, 3.863], [0.0, 4.37, 3.863], [0.0, 0.0, 3.863], [4.37, 6.555, 5.408], [4.37, 2.185, 5.408], [0.0, 6.555, 5.408], [0.0, 2.185, 5.408], [6.548, 2.189, 6.96], [6.554, 6.544, 6.924], [2.192, 2.201, 6.936], [2.183, 6.548, 6.96], [6.527, 8.706, 8.477], [2.179, 0.026, 8.482], [6.566, 4.395, 8.51], [2.219, 4.354, 8.529], [8.712, 0.152, 9.987], [0.018, 4.517, 10.038], [4.347, 8.553, 10.029], [4.407, 4.244, 10.086], [0.265, 6.79, 11.535], [4.615, 1.945, 11.553], [8.529, 2.324, 11.585], [4.213, 6.406, 11.709], [2.214, 7.417, 13.401], [6.555, 1.449, 13.376], [7.214, 7.322, 13.553], [4.861, 8.195, 13.623], [0.229, 0.529, 13.592], [2.91, 1.161, 13.62], [2.807, 4.86, 13.709], [1.133, 2.922, 13.702], [7.443, 3.835, 13.725], [5.525, 5.491, 13.767], [4.654, 3.162, 13.807], [0.461, 5.641, 13.816], [6.876, 0.118, 15.465], [4.806, 1.362, 15.529], [2.833, 2.906, 15.54], [7.388, 5.618, 15.54], [0.194, 7.579, 15.504], [8.097, 2.157, 15.534], [3.311, 8.204, 15.562], [1.431, 0.944, 15.641], [2.114, 6.153, 15.681], [6.098, 3.48, 15.703], [5.401, 6.985, 15.708], [0.686, 4.182, 15.702], [4.177, 4.896, 15.742], [4.45, 3.164, 17.528], [5.811, 5.243, 17.545], [3.756, 6.57, 17.543], [5.104, 8.577, 17.52], [6.467, 1.8, 17.477], [7.78, 3.857, 17.511], [0.376, 5.894, 17.493], [7.144, 7.268, 17.49], [8.484, 0.502, 17.462], [1.08, 2.526, 17.507], [2.427, 4.527, 17.538], [1.743, 7.909, 17.504], [3.102, 1.174, 17.491], [6.133, 3.53, 19.378], [7.468, 5.571, 19.401], [5.461, 6.904, 19.414], [6.8, 0.165, 19.4], [8.134, 2.169, 19.37], [0.725, 4.205, 19.375], [2.067, 6.228, 19.386], [0.064, 7.573, 19.391], [1.414, 0.832, 19.38], [2.762, 2.854, 19.388], [4.114, 4.885, 19.394], [3.431, 8.231, 19.401], [4.792, 1.506, 19.383], [7.8, 3.866, 21.242], [0.37, 5.916, 21.292], [7.13, 7.246, 21.347], [8.472, 0.489, 21.277], [1.066, 2.503, 21.232], [2.394, 4.567, 21.228], [3.783, 6.538, 21.279], [1.752, 7.879, 21.294], [3.112, 1.172, 21.239], [4.47, 3.208, 21.228], [5.83, 5.224, 21.3], [5.115, 8.573, 21.281], [6.462, 1.855, 21.287]]}, "structure_relaxed_in_r2scan": {"lattice_angstrom": [[8.74, 0.0, 0.0], [0.0, 8.74, 0.0], [3.329, 3.032, 37.272]], "species": ["Cu", "Cu", "Cu", "Cu", "Cu", "Cu", "Cu", "Cu", "Cu", "Cu", "Cu", "Cu", "Cu", "Cu", "Cu", "Cu", "Al", "Cu", "Cu", "Al", "Cu", "Cu", "Al", "Al", "Cu", "Sb", "Sb", "Sb", "Sb", "Al", "Al", "Al", "Al", "Sb", "Sb", "Sb", "Sb", "Al", "Al", "Al", "Al", "Sb", "Sb", "Sb", "Sb", "Al", "Al", "Al", "Al", "Sb", "Sb", "Sb", "Sb", "Al", "Al", "Al", "Al", "Sb", "Sb", "Sb", "Sb", "Al", "Al", "Al", "Al", "Sb", "Sb", "Sb", "Sb", "Al", "Al", "Al", "Al", "Sb", "Sb", "Sb", "Sb", "Al", "Al", "Al", "Al", "Sb", "Sb", "Sb", "Sb", "Cu", "Cu", "Al", "Cu", "Cu", "Al", "Al", "Cu", "Al", "Cu", "Cu", "Cu", "Cu", "Cu", "Cu", "Cu", "Cu", "Cu", "Cu", "Cu", "Cu", "Cu", "Cu", "Cu", "Cu", "Cu", "Cu", "Cu", "Cu", "Cu", "Cu", "Cu", "Cu", "Cu", "Cu", "Cu", "Cu", "Cu", "Cu", "Cu", "Cu", "Cu", "Cu", "Cu", "Cu", "Cu", "Cu", "Cu", "Cu", "Cu", "Cu", "Cu", "Cu", "Cu", "Cu", "Cu", "Cu", "Cu", "Cu", "Cu", "Cu", "Cu", "Cu", "Cu"], "cartesian_positions_angstrom": [[8.12, 8.602, -14.242], [6.062, 1.146, -14.206], [0.798, 1.777, -14.177], [6.879, 6.535, -14.167], [0.136, 5.156, -14.128], [3.356, 5.902, -14.076], [4.836, 7.823, -14.103], [1.38, 7.292, -14.098], [2.906, 0.525, -14.034], [7.433, 3.124, -14.048], [2.112, 3.804, -13.993], [5.459, 4.624, -13.974], [4.15, 2.567, -13.929], [1.108, 0.264, -12.308], [7.429, 4.932, -12.255], [7.554, 1.213, -12.274], [0.426, 3.106, -12.21], [3.185, 7.447, -12.182], [3.697, 4.558, -12.118], [5.764, 2.915, -12.069], [4.815, 0.604, -12.124], [8.011, 7.339, -12.146], [1.345, 5.84, -12.07], [5.512, 6.558, -12.004], [2.762, 2.165, -11.851], [6.711, 8.686, -10.201], [2.41, 0.094, -10.107], [2.022, 4.132, -10.032], [6.343, 4.505, -9.937], [0.149, 0.001, -8.588], [4.543, 0.023, -8.547], [8.588, 4.345, -8.445], [4.197, 4.386, -8.421], [4.357, 6.602, -6.951], [4.379, 2.173, -6.948], [0.01, 6.576, -6.974], [-0.006, 2.139, -6.953], [6.555, 2.185, -5.408], [6.555, 6.555, -5.408], [2.185, 2.185, -5.408], [2.185, 6.555, -5.408], [6.555, 4.37, -3.863], [6.555, 0.0, -3.863], [2.185, 4.37, -3.863], [2.185, 0.0, -3.863], [0.0, 0.0, -2.318], [0.0, 4.37, -2.318], [4.37, 0.0, -2.318], [4.37, 4.37, -2.318], [0.0, 2.185, -0.772], [0.0, 6.555, -0.772], [4.37, 2.185, -0.772], [4.37, 6.555, -0.772], [2.185, 6.555, 0.772], [2.185, 2.185, 0.772], [6.555, 6.555, 0.772], [6.555, 2.185, 0.772], [2.185, 0.0, 2.318], [2.185, 4.37, 2.318], [6.555, 0.0, 2.318], [6.555, 4.37, 2.318], [4.37, 4.37, 3.863], [4.37, 0.0, 3.863], [0.0, 4.37, 3.863], [0.0, 0.0, 3.863], [4.37, 6.555, 5.408], [4.37, 2.185, 5.408], [0.0, 6.555, 5.408], [0.0, 2.185, 5.408], [6.552, 2.205, 6.957], [6.558, 6.551, 6.928], [2.195, 2.205, 6.942], [2.185, 6.552, 6.96], [6.558, 8.728, 8.463], [2.216, 0.022, 8.477], [6.556, 4.402, 8.503], [2.202, 4.367, 8.52], [8.751, 0.169, 9.971], [0.002, 4.526, 10.051], [4.398, 8.57, 10.031], [4.39, 4.261, 10.086], [0.219, 6.799, 11.535], [4.561, 1.982, 11.557], [8.566, 2.314, 11.586], [4.263, 6.436, 11.715], [2.224, 7.42, 13.396], [6.543, 1.488, 13.372], [7.199, 7.302, 13.571], [4.863, 8.207, 13.659], [0.197, 0.516, 13.618], [2.903, 1.163, 13.637], [2.786, 4.837, 13.73], [1.134, 2.908, 13.699], [7.457, 3.858, 13.75], [5.524, 5.48, 13.77], [4.639, 3.165, 13.835], [0.461, 5.663, 13.828], [6.868, 0.13, 15.464], [4.798, 1.374, 15.541], [2.813, 2.894, 15.575], [7.396, 5.616, 15.563], [0.174, 7.575, 15.527], [8.099, 2.161, 15.54], [3.324, 8.208, 15.579], [1.426, 0.928, 15.657], [2.112, 6.17, 15.691], [6.096, 3.48, 15.714], [5.412, 6.971, 15.732], [0.69, 4.186, 15.698], [4.166, 4.892, 15.743], [4.446, 3.154, 17.532], [5.803, 5.237, 17.541], [3.753, 6.571, 17.549], [5.103, 8.58, 17.52], [6.469, 1.794, 17.492], [7.776, 3.862, 17.51], [0.374, 5.886, 17.497], [7.145, 7.272, 17.506], [8.478, 0.502, 17.484], [1.066, 2.527, 17.51], [2.431, 4.524, 17.54], [1.736, 7.907, 17.508], [3.095, 1.171, 17.519], [6.126, 3.525, 19.383], [7.459, 5.568, 19.4], [5.456, 6.893, 19.423], [6.787, 0.159, 19.417], [8.125, 2.17, 19.383], [0.722, 4.199, 19.386], [2.057, 6.224, 19.388], [0.06, 7.567, 19.404], [1.403, 0.83, 19.398], [2.752, 2.85, 19.396], [4.11, 4.884, 19.401], [3.429, 8.225, 19.404], [4.79, 1.502, 19.404], [7.791, 3.865, 21.253], [0.355, 5.913, 21.307], [7.114, 7.238, 21.362], [8.453, 0.478, 21.284], [1.052, 2.491, 21.256], [2.385, 4.558, 21.235], [3.765, 6.529, 21.294], [1.749, 7.873, 21.296], [3.104, 1.166, 21.25], [4.462, 3.203, 21.24], [5.821, 5.212, 21.311], [5.1, 8.557, 21.296], [6.45, 1.852, 21.31]]}}], "notes_on_the_results": {"notes": ["in 2 of its 4 cells the two crystals have mixed, so the interface isn't abrupt: the barrier there is that of the mixed layer found, and not of the contact's own crystal and face, and the interface energy includes the heat of that reaction, as far as this thin cell and short search let it go", "the search could add or remove atoms at the chemical potentials given, as if from a reservoir, and the interface energy includes what that gained; had the two crystals been their only source, with pure elements left over, the same cells would give 0.95 J/m², or less if those elements reacted in turn"]}, "run_times": ["structure search with the learned potential PET-MAD, 6 runs (149 to 236 atoms): 792 to 1,300 s each on 16 vCPUs (AMD EPYC, Intel Xeon).", "r²SCAN relaxation in our DFT code, 3 runs (149 to 173 atoms): 151 to 243 s each on 16 vCPUs (AMD EPYC).", "r²SCAN single point in our DFT code (152 atoms): 1,441 s on 60 vCPUs (AMD EPYC).", "r²SCAN relaxation in our DFT code (236 atoms): 428 s on 60 vCPUs (AMD EPYC).", "r²SCAN single point in our DFT code, 2 runs (173 to 236 atoms): 258 to 278 s each on 60 vCPUs (AMD EPYC).", "r²SCAN single point in our DFT code (149 atoms): 1,031 s on 16 vCPUs (Intel Xeon)."]}